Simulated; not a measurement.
{"formula": "RbCl", "space_group": "Fm-3m", "property": "the optical frequencies, with the atoms that move in each", "method": {"name": "lattice dynamics at Γ, starting from the crystal as relaxed in LDA", "program": "our DFT code", "run_in": "LDA", "as_run": ["Our DFT code calculated the vibrations at Γ by perturbation theory in LDA, for the relaxed crystal."], "in_general": "The harmonic frequencies at the zone centre of the primitive cell are calculated in the ground state's own method and magnetic order, for a metal or an insulator. They leave out the longitudinal shift, anharmonicity and the rest of the zone, so they can't show that a crystal is stable. Against 15 or more crystals' measurements, r²SCAN's and HSE06's highest frequency was typically 2 or 3% off, more if soft. Our DFT code gives the force constants, or VASP the forces on displaced atoms, from which our own scripts take them. The scripts impose the crystal's symmetry and the acoustic sum rule, and find the modes."}, "notes": ["Our DFT code calculated the vibrations at Γ by perturbation theory in LDA, for the relaxed crystal."], "structure": {"cell": {"a": 6.377}, "sites": [["Rb", "4a", 0, 0, 0], ["Cl", "4b", 0.5, 0.5, 0.5]], "relaxed_in": "LDA", "starting_structure": "a measured one from the Crystallography Open Database"}, "values": {"lowest_optical_vibration_at_Γ_in_cm⁻¹": 132, "highest_vibration_at_Γ_without_the_longitudinal_shift_in_cm⁻¹": 132}, "notes_on_the_results": {"notes": ["Optical vibrations at Γ in cm⁻¹: 132 (×3). Its kinetic energy is 71% Cl and 29% Rb. In a polar crystal these are the transverse frequencies.", "Each element's frequency in cm⁻¹, if one of its atoms moved in every primitive cell, all in step, with the other atoms held, as a root mean square over sites and directions: Rb 71 and Cl 111. The root mean square of all the frequencies at Γ, with the three acoustic ones as zero, is 93 cm⁻¹."]}, "run_times": {"this_calculation": ["Our DFT code, LDA DFPT Γ-point phonons with their ground state (2 atoms, 5×5×5 k-mesh): 2 s on 4 vCPUs (Intel Xeon)."]}}